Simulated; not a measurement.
{"formula": "LiAlTe2", "space_group": "I-42d", "property": "dielectric response", "method": {"name": "r²SCAN perturbation theory for the field, and r²SCAN+rVV10 finite displacements for the vibrations, at 0 K", "program": "dft", "known_error": "In our tests against measurements, in r²SCAN, electronic permittivities of main-group and closed-shell compounds were typically 4% too high (65 crystals), and static ones under 20 were 4% off (85, mostly measured at room temperature)."}, "notes": ["The indices and the reflectance, at normal incidence, hold well below the gap and above the vibrations, and the polarisability is by Clausius and Mossotti's relation. A single permittivity is a mean over directions, and the single index and the reflectance follow from the mean electronic permittivity. The principal indices are listed lowest first, and the birefringence is their spread.", "Tensors have x along a and y in the plane of a and b, and a Born tensor is that of the atom at its site's listed position, with a row for each direction of the field.", "The listed frequencies are harmonic, at Γ and transverse, with each degenerate set given once. Stability away from Γ wasn't calculated.", "The static permittivity is for a cell that keeps its shape, so it leaves out any part from a piezoelectric strain.", "The values leave out spin–orbit coupling.", "The remaining notes are on the crystal's structure and ground state.", "The gap in r²SCAN+rVV10 is typically 20 to 30% too narrow, by our tests.", "With spin–orbit coupling a gap in r²SCAN+rVV10 is usually too narrow, so it needn't be nearer the real one than the gap without."], "structure": {"cell": {"a": 6.35, "c": 11.766}, "sites": [["Li", "4a", 0, 0, 0], ["Al", "4b", 0, 0, 0.5], ["Te", "8d", 0.2669, 0.25, 0.125]], "relaxed_in": "r²SCAN+rVV10", "starting_structure": "a measured one from the Crystallography Open Database"}, "values": {"static_permittivity": 7.61, "electronic_permittivity": 5.6, "ionic_permittivity": 2.01, "refractive_index": 2.37, "principal_refractive_indices": [2.349, 2.349, 2.403], "birefringence": 0.054, "reflectance_below_the_gap": 0.165, "electronic_polarisability_Å3_per_formula_unit": 17.1, "static_permittivity_tensor": [[7.43, 0, 0], [0, 7.43, 0], [0, 0, 7.98]], "electronic_permittivity_tensor": [[5.52, 0, 0], [0, 5.52, 0], [0, 0, 5.77]], "born_charges_e": [{"site": "Li", "mean": 1.0, "tensor": [[1.1, 0.14, 0], [-0.14, 1.1, 0], [0, 0, 0.82]]}, {"site": "Al", "mean": 2.4, "tensor": [[2.3, -0.52, 0], [0.52, 2.3, 0], [0, 0, 2.61]]}, {"site": "Te", "mean": -1.7, "tensor": [[-1.54, 0, 0], [0, -1.86, 0.42], [0, 0.4, -1.71]]}], "infrared_active_frequencies_cm-1": [53, 83, 89, 279, 293, 298, 311, 314, 331], "permittivity_that_each_adds": [0.02, 0.09, 0.02, 0.3, 0.17, 0.35, 0.71, 0.36, 0.0], "other_optical_frequencies_cm-1": [92, 94, 120, 147, 289, 343], "highest_polar_longitudinal_frequency_cm-1": 359}, "ground_state": {"method": "r²SCAN+rVV10", "program": "dft", "energy_above_hull_meV_per_atom": 0, "magnetic_order": "none"}, "notes_on_the_results": {"notes": ["Of the 2.01 that the ions add to the mean permittivity, 0.71 comes from the vibration at 311 cm⁻¹ (kinetic energy 54% Li and 37% Al), 0.36 from that at 314 cm⁻¹ (94% Li) and 0.35 from that at 298 cm⁻¹ (86% Li). The lowest vibration that adds 0.1 or more is at 279 cm⁻¹ (73% Al and 19% Te), and adds 0.30. The polar vibrations' mean frequency, weighted by what each adds and taken over inverse squares, is 236 cm⁻¹. That leaves out those under 83 cm⁻¹, which together add only 0.02.", "The lowest optical vibration's kinetic energy is 94% Te, and the highest one's 56% Al and 44% Li."]}, "run_times": {"this_property": ["r²SCAN+rVV10 finite-difference Γ-point phonons with their ground state (8 atoms, 75 k-points): 1.7 min on 4 vCPUs (Intel Xeon 6975P-C).", "r²SCAN DFPT permittivity and Born charges with their ground state (8 atoms, 75 k-points, further k-points of its own for the field's response): 39 s on 4 vCPUs (Intel Xeon Platinum 8488C).", "Together these used 9.3 vCPU-minutes."]}}